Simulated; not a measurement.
{"step": "RhCl(CO)2* → Rh(CO)2* + Cl*", "covered_by": "NH*, 6 in the cell, or 6.0 a nm²", "face": "Rh(111)", "about": "Part of a network of reactions for the thermal atomic layer deposition of Rh on itself. The slab was cut from the crystal at rev-vdW-DF2's lattice (a = 3.811 Å), and is 6.6 Å thick, with its lowest 50% of atoms held. In rev-vdW-DF2's tests of this slab with Cl, CO and an adatom, a finer k-mesh than the energies' moved an energy of adsorption by up to 0.01 eV (0.6%), a wider cell (where the site was the same) by 0.04 eV (2.1%), and more held layers by 0.06 eV (3.0%), where the percentages are of those energies' mean size. The clean slab has no moment in rev-vdW-DF2, but r²SCAN+rVV10 has a magnetic state that is 3 meV an atom lower, which isn't used.", "method": "Plane-wave PAW DFT in our DFT code. rev-vdW-DF2 made the structures and vibrations, from starts that learned potentials proposed, and r²SCAN+rVV10, optB88-vdW and RPBE are single points on those structures. optB88-vdW is close kin to rev-vdW-DF2, so their agreement shows little. RPBE has no dispersion, so it binds large fragments too weakly, to the slab and to each other. A star marks what is adsorbed. Energies are electronic, with no zero-point energy unless they say so. PET-MAD ran with D3 dispersion. The slab is Rh64, with its lowest 32 atoms held, in a cell of 1.01 nm² by 25 Å, with a dipole correction. Its k-mesh is 2×2 shifted for structures and 3×3 shifted for energies, which are extrapolated from a Gaussian smearing of 0.2 eV. Each energy had a search for lower electronic states. rev-vdW-DF2's also tested for a magnet, and the other methods have spin only where it found one. In a bond or a structure the slab's atoms are marked (s) and the layer's (l), and z is from the slab's highest atom under the layer alone. Atoms count as bonded within 1.22 times the sum of their covalent radii plus 0.1 Å, and hollows of different stacking aren't told apart. Wavenumbers are with the slab held still, so by the reduced mass the stretch of a bond to one of its atoms is too low, by up to about half where that atom is much the lighter. The layer is held still too, so the stretch of a heavy atom's bond to one of its light atoms can be several times too low. The layer's copies are spectators, and whatever the equation names is added to them. Every structure has that same count, which stay whole on the slab but are arranged anew, and its energy is taken against the layer alone, as its own search arranged it, which needn't be the lowest way. What is added can squeeze the spectators into the rest of a small cell, which can cost more than on a wide face at this coverage. Only a metal atom that is added, bare or in a complex, may bond to spectators, and not if one of its ligands is their like. Any other bond to one counts as another species, and so as another step. Whether such a layer would form, or last at a process's temperature, isn't tested here. Each reactant and product is at its lowest found, in a cell of its own with the whole layer. But RhCl(CO)2* was sought by landing the free molecule, so a lower form may lie behind a barrier. A path may pass through such a form, and the values still count from the given one.", "the_layer_alone_in_rev-vdW-DF2": {"copies_by_their_bonds": {"N to 3 Rh": 6}}, "search": "The learned potential PET-MAD began 18 scans and 40 guesses with the bonds half made, tried tops in 112 further arrangements of the spectators, and refined the lowest. DFT tried 2 of its lowest paths, and a lower one may exist. Moves between sites, of the spectators too, are taken to be faster than the step.", "known_errors": ["Against 15 barriers of small molecules on Ru, Rh, Ir and NiAl, derived from measurements (three are those of functionals that match molecular beams, one of them RPBE), the mean absolute error was 0.41 eV (46% of the mean size) in rev-vdW-DF2, 0.50 (55%) in r²SCAN+rVV10, 0.35 (39%) in optB88-vdW and 0.16 (18%) in RPBE. On average rev-vdW-DF2 put the 7 from the gas 0.56 eV (77%) too low, the 5 splittings on the surface 0.29 eV (31%) too low and the 3 recombinations 0.28 eV (22%) too high. In rev-vdW-DF2, 29 differences between them of over 0.2 eV (0.87 on average) were 58% off, and 86% had the right sign. So rev-vdW-DF2 missed our pass mark (0.2 eV and 25%, with differences under 50% off and 85% right in sign). RPBE met it. Trends between faces are barely tested. No measured case had a halogen, a precursor or a large ligand, or was on Mo or a silicide.", "In all 26 whole reactions that were checked against tabulated enthalpies (of metal halides, carbonyls and RuO₄), all four methods put the way from the gaseous precursor to the film too far uphill, by a mean 1.6 to 1.9 eV a molecule (47% to 57% of the mean size). Their spread doesn't show this error, and how it's shared among the steps is unknown.", "That check is of clean faces. Among spectators only two values were checked, water's binding among O on Ru and CO's barrier to burning among O on Rh (with 0.44 of a layer, against the measured 0.5), and the mean absolute error was 0.18 eV (20% of the mean size) in rev-vdW-DF2, 0.33 (37%) in r²SCAN+rVV10, 0.18 (21%) in optB88-vdW and 0.27 (30%) in RPBE. These are too few for a pass.", "A lower arrangement may exist. A fragment that is no step's reactant has seldom had such a start.", "Of 161 random states and tops on covered faces, a search twice as long from another seed found one lower by over 0.1 eV for 29 (18%), by 1.12 eV at most, and only a higher one for 25. It found one for 1 of the 2 that had none.", "In 14 random cases with no spin in the narrower cells, VASP's r²SCAN+rVV10 gave the saddles' heights over their two ends within 0.008 eV of this program's on average (1.0% of their mean size), and 0.04 eV at worst."], "outcome": "The top is a saddle that was converged on DFT's forces, with a negative curvature along its mode. DFT relaxations from its two sides gave the structures before and after it. Those could stop at 0.05 eV/Å, so either may be a shelf and no true minimum.", "top_above_the_reactants_eV": {"covered": {"rev-vdW-DF2": 0.68, "r²SCAN+rVV10": 0.74, "optB88-vdW": 0.63, "RPBE": 0.54, "range": "0.20 eV, 31% of their mean size (0.11 eV without RPBE)"}, "clean": {"rev-vdW-DF2": 0.23, "r²SCAN+rVV10": 0.25, "optB88-vdW": 0.24, "RPBE": 0.19}}, "top_above_the_free_molecule_eV": {"covered": {"rev-vdW-DF2": -2.46, "r²SCAN+rVV10": -2.86, "optB88-vdW": -2.52, "RPBE": -0.95, "range": "1.91 eV, 87% of their mean size (0.40 eV without RPBE)", "signs": "agree"}, "clean": {"rev-vdW-DF2": -3.34, "r²SCAN+rVV10": -3.88, "optB88-vdW": -3.3, "RPBE": -1.73}}, "rise_of_the_top_from_the_clean_face_eV": {"rev-vdW-DF2": 0.88, "r²SCAN+rVV10": 1.02, "optB88-vdW": 0.78, "RPBE": 0.78, "range": "0.24 eV, 28% of their mean size (0.24 eV without RPBE)", "signs": "agree"}, "entrance": "PET-MAD pressed the molecule through the layer onto the slab and lifted it off in several ways, and DFT relaxed only the highest point of the lowest one or two, with the height of its centre held and springs that keep its bonds from stretching far, which can raise it. A point whose layer then moved by over 0.8 Å is passed over, so the easiest way in may be lower. It lay 3.8 Å from the slab, and at -0.46 eV against the free molecule in rev-vdW-DF2. So no clear barrier over the gas was seen, but the potential may hide one further in.", "rates": {"about": "By transition-state theory, at kT/h over the highest in free energy of the top and the two sides, with no tunnelling, diffusion or count of equivalent paths. Where two fragments meet, a constant is per site, and is to be multiplied by both coverages. The adsorbate's atoms vibrate harmonically on a rigid slab, with imaginary modes and those under 50 cm⁻¹ raised to that, which understates the entropy of what is loosely bound. They leave out the layer's own vibrations and the entropy of its arrangements. The products apart have no energy here, so no rise to them is counted.", "°C": [200, 300, 400], "forward": {"rev-vdW-DF2_zero_point_change_to_the_top_eV": -0.01, "rev-vdW-DF2_prefactor_over_the_top_at_300_°C_per_s": "2.6e+13", "log10_rate_constant_per_s": {"rev-vdW-DF2": [6.2, 7.5, 8.4], "r²SCAN+rVV10": [5.6, 7.0, 8.0], "optB88-vdW": [6.7, 7.9, 8.8], "RPBE": [7.8, 8.8, 9.5], "range": [2.2, 1.8, 1.5], "range_without_RPBE": [1.1, 0.9, 0.8]}}, "from_the_gas": {"about": "Of an ideal gas that is trapped at every collision, and then either leaves or takes this step, on 15 sites a nm². It assumes a free way to where the path begins, which may be a ready hole in the layer, so the real chance may be orders of magnitude lower.", "collisions_per_site_and_s_at_10_Pa": [5800.0, 5300.0, 4900.0], "log10_chance_per_collision_if_the_way_in_is_free": {"rev-vdW-DF2": [0.0, 0.0, 0.0], "r²SCAN+rVV10": [0.0, 0.0, 0.0], "optB88-vdW": [0.0, 0.0, 0.0], "RPBE": [0.0, 0.0, 0.0], "range": [0.0, 0.0, 0.0], "range_without_RPBE": [0.0, 0.0, 0.0]}}}, "in_rev-vdW-DF2": {"apart": {"RhCl(CO)2*": "Rh to 3 Rh; C to 1 Rh (×2)"}, "along_the_path": {"before": {"eV_against_the_top_on_the_structures_mesh": -0.27, "parting_Rh1–Cl6_Å": 2.7, "bonded": "Rh to 3 Rh; Cl to 1 Rh"}, "top": {"eV_against_the_top_on_the_structures_mesh": 0.0, "parting_Rh1–Cl6_Å": 4.13, "bonded": "Rh to 3 Rh; Cl to 2 Rh"}, "after": {"eV_against_the_top_on_the_structures_mesh": 0.0, "parting_Rh1–Cl6_Å": 4.24, "bonded": "Rh to 3 Rh; Cl to 2 Rh"}}, "at_the_top": {"bonds_to_the_slab_Å": {"Rh1–Rh(s)": [2.61, 2.62, 2.68], "Cl6–Rh(s)": [2.4, 2.7]}, "own_bonds_Å": {"Rh1–C2": 1.86, "C2–O3": 1.16, "Rh1–C4": 1.86, "C4–O5": 1.16}, "bader_charge_e": -0.55, "bader_charges_e": {"Rh1": 0.33, "C2": 0.93, "O3": -1.13, "C4": 0.93, "O5": -1.13, "Cl6": -0.47}, "work_function_eV": {"the_layer_alone": 3.56, "with_it": 4.51}, "wavenumbers_cm-1": "10 33 50 65 71 82 85 88 161 214 355 371 422 469 475 515 1915 1968", "to_the_nearest_spectators_Å": ["O5–H(l) 2.54", "Rh1–N(l) 3.27", "Rh1–N(l) 3.30"], "structure_Å": "Rh1 0.00 0.00 2.03; C2 1.38 -0.62 3.11; O3 2.23 -1.09 3.74; C4 -1.39 -0.62 3.11; O5 -2.24 -1.09 3.74; Cl6 -0.31 4.12 2.03; Rh(s) 0.02 -1.42 -0.24; Rh(s) -1.31 0.83 -0.07; Rh(s) 1.35 0.83 -0.05; Rh(s) 0.02 3.25 -0.18; Rh(s) -1.31 5.52 -0.05; H(l) -2.87 -2.96 2.15; N(l) -2.63 1.72 1.12; N(l) 2.67 1.72 1.13"}}, "doubts": ["Some of these results are doubtful; see the notes after them."], "notes_on_the_results": {"doubts": ["On a rigid slab the saddle has no imaginary mode, so its lowest one is left out of the rates."]}, "run_times": ["a search for a fragment's layers with the learned potential PET-MAD (104 atoms): 1,187 s on 16 vCPUs (AMD EPYC).", "anneals by molecular dynamics, and relaxations with a learned potential, and not DFT (76 atoms): 93 s on one shared H100.", "relaxations with a learned potential, and not DFT (76 atoms): 1 s on one shared H100.", "rev-vdW-DF2 relaxation of a slab in our DFT code, 4 runs (76 atoms): 37 to 45 s each on 16 vCPUs (AMD EPYC).", "rev-vdW-DF2 single point on a slab in our DFT code, with a search for lower electronic states, 4 runs (76 to 82 atoms): 21 to 1,218 s each on 16 vCPUs (AMD EPYC, Intel Xeon).", "a search for a fragment's poses with the learned potential PET-MAD (70 atoms): 605 s on 16 vCPUs (AMD EPYC).", "a search for a step's saddles with the learned potential PET-MAD, 2 runs (70 to 82 atoms): 454 to 2,960 s each on 16 vCPUs (AMD EPYC, Intel Xeon).", "a search for a fragment's poses among spectators with the learned potential PET-MAD (82 atoms): 880 s on 16 vCPUs (AMD EPYC).", "rev-vdW-DF2 search for a saddle and its ends in our DFT code, with the learned potential PET-MAD choosing the steps (82 atoms): 1,394 s on 16 vCPUs (Intel Xeon).", "r²SCAN+rVV10 single point on a slab in our DFT code, with a search for lower electronic states, 2 runs (76 to 82 atoms): 167 to 197 s each on 16 vCPUs (AMD EPYC, Intel Xeon).", "optB88-vdW single point on a slab in our DFT code, with a search for lower electronic states, 2 runs (76 to 82 atoms): 45 to 52 s each on 16 vCPUs (AMD EPYC).", "RPBE single point on a slab in our DFT code, with a search for lower electronic states, 2 runs (76 to 82 atoms): 175 to 204 s each on 16 vCPUs (Intel Xeon).", "rev-vdW-DF2 force constants of an adsorbate by finite differences in our DFT code (82 atoms): 793 s on 16 vCPUs (AMD EPYC)."]}